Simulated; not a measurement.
{"title": "HF breaking the last Si–Si back bond of (*Si)SiCl₃, on Si(100)-(2×1), with one Cl on each dimer atom (after 2 Cl₂)", "sort": "cleavage of the last back bond", "process": "chemical etching, by neutral molecules or atoms in a vacuum, with no ions, light or solvent", "equation": "(*Si)SiCl₃ + HF(g) → *SiH + SiCl₃F(g)", "notation": "A star marks an atom that is bound to the rest of the solid, a dot a dangling bond, and (g) one molecule or atom in the gas.", "surface": "Si(100)-(2×1), with one Cl on each dimer atom. The surface had already been through (*Si)₂(*SiCl)SiCl + Cl₂(g) → (*Si)₂SiCl₂ + *SiCl₂. Then came (*Si)₂SiCl₂ + Cl₂(g) → (*Si)SiCl₃ + *SiCl. Each earlier step gave the lowest such product that a search found, whatever its barrier.", "molecules": ["HF, hydrogen fluoride"], "series": [{"series": "A molecule breaks one of a surface atom's bonds (the proton's relay: none; the surface: Si(100)-(2×1), with one Cl on each dimer atom; the site: 1; the bond: to *Si (a back bond); the atom's end groups: Cl₃; the atom's bonds to the solid: 1; the earlier steps: 2 × Cl₂)", "what_changes": "the etchant", "here": "HF"}, {"series": "A molecule breaks one of a surface atom's bonds (the etchant: HF; the proton's relay: none; the atom's end groups: Cl₃; the atom's bonds to the solid: 1; the earlier steps: 2 × Cl₂; the kind of bond: one to the solid)", "what_changes": "the surface and its site", "here": "Si(100)-(2×1), with one Cl on each dimer atom; site 1; (*Si)SiCl₃; bond to *Si (a back bond)"}, {"series": "A molecule breaks one of a surface atom's bonds (the etchant: HF; the proton's relay: none; the surface: Si(100)-(2×1), with one Cl on each dimer atom; the site: 1; the atom's end groups at first: Cl; the kind of bond: one to the solid; the earlier steps' gas: Cl₂)", "what_changes": "the number of earlier steps on that atom", "here": "2, (*Si)SiCl₃, bond to *Si (a back bond)"}], "method": {"slab": "The slab was cut from the bulk crystal, with 7 atomic layers and an H-capped back. The lowest 2 layers and their H are held. For this record DFT relaxed all but the 32 held atoms of the slab's 84 (Si₅₆H₁₆Cl₁₂), in a periodic cell of 10.87 by 10.87 Å at 90° (1.18 nm²) that is 27.5 Å high. The cell's sides and the held atoms' places were set beforehand, with our DFT code, another plane-wave PAW code.", "dft": "Plane-wave PAW DFT in VASP 6.6.1, with a cutoff of 500 eV, a 2×2 mesh of k-points shifted from Γ by 0.5 and 0.5 of a step, Gaussian smearing of 0.01 eV and a dipole correction. Each gas is one molecule in a box, at the same cutoff. The PAW datasets are VASP's Cl_h, F_GW_new, H_GW and Si, whose projectors are applied in real space on slabs. Structures were converged on r²SCAN+rVV10's own forces, to 0.03 eV/Å unless a doubt says otherwise, by our optimiser, in which a learned potential only chooses the next point. Each energy is then a single point from a fresh start, with its total moment held at a whole number. Where a closed shell on a slab had orbitals that polarise easily, or a narrow gap, a start with opposed moments was tried too, and a triplet if that won, if the gap was narrow or, in r²SCAN+rVV10, if one atom had filled and empty levels close together. A molecule with a small gap was tried at other total moments. Other methods began from r²SCAN+rVV10's moments, and on a slab kept an open shell's total. The lowest state is given, and that search can miss a lower one. The values in HSE06-D3(BJ), rev-vdW-DF2 and RPBE are such single points on r²SCAN+rVV10's structures, and not those methods' own minima or saddles. RPBE has no dispersion term, so can put a state that dispersion binds, as it does a large adsorbed molecule, far too high. Short launches in RPBE start each run, seed its spins, and print the charges of r²SCAN+rVV10's orbitals, which they then hold still. Their energies and forces, of which VASP can warn, aren't used. HSE06's exact exchange is on VASP's coarser grid (PRECFOCK = Fast), which by an estimate puts about 1% of such cases off by 0.02 to 0.05 eV, or over 10% of a small value.", "search": "Paths were searched with the potential PET-MAD (PET-MAD-S 1.6, learned from r²SCAN without spin), with D3(BJ) added. From 1 choice of reacting atoms it relaxed 292 poses with the bonds half made, tried to climb from 14 of them to saddles, and drove the bonds from 78 other starts, and found 3 paths, repeats included. 3 of the lowest paths were then tried in DFT. A path, or another reaction altogether, may exist. Beside those counts, a second search from 24 new starts, with another learned potential, offered DFT two further paths. The lowest product was also sought by a second search, from new starts.", "zero_point_terms": "They are harmonic, from the vibrations of 10 atoms at and around the reacting bonds, with all the others held. DFT's are from central differences of 0.03 Å, which soften the turning of an X–H, so that a free H₂'s or HF's reads up to about 200i cm⁻¹. "}, "known_errors": ["Where 17 saddles from the same search were set against experiments, mostly for small molecules on silicon and metals, r²SCAN+rVV10's energy from the gas was off by 0.38 eV on average (70% of their mean size), and too low in 16. Against seven measured activation energies of eliminations from silanes, halodisilanes and germanes in the gas, r²SCAN+rVV10 with zero-point terms was off by 0.18 eV on average (8%), and missed our mark on the changes between like reactions (0.28 eV off, or about 100% of their mean size). On those molecules ωB97M-V (7%) and CCSD(T) (5%) met our marks. The highest step of one atom's removal didn't predict the measured activation energies of eight whole etches of Si and SiO₂, and missed our mark. Three of those, all by halogens or their atoms, had a stage for which no path to a stable product was found, and the other five were off by 0.8 eV on average (about 80%). These checks, and any counts of repeated searches, are from calculations in our DFT code, another code. The quickest 26 of 28 steps that were searched afresh in both codes had the same sort of outcome, though in one a search found only a part of the path. Their r²SCAN+rVV10 barriers and other energies differed by a mean 0.018 eV (under 2%), and by at most 0.05 eV but for two reaction energies (0.13 and 0.28 eV), whose searches probably found different products. The other 2 weren't compared.", "In a random 44 steps with a whole barrier, a harder search from another seed moved that by a mean 0.04 eV (3%), and lowered no highest saddle by over 0.05 eV, but in two it found only a barrier 0.3 or 0.5 eV (5 or 48%) higher. Of eight with a partial or stray path, it lowered one by 1.05 eV (75% of those barriers' mean). Of 11 with no barrier, it gave a saddle in one. ", "Energies are electronic ones, extrapolated to no smearing, with no zero-point, thermal or entropy terms and no spin–orbit coupling. They hold for this slab and coverage, and the slab's size wasn't varied for this case.", "A surface that earlier steps prepared may not be in its lowest form. ", "The earlier steps leave the group in a pit, where its neighbours' new atoms can press on it, and its leaving relieves that strain. "], "doubts": ["Some of these results are doubtful; see the notes after them."], "reacting_bonds": {"mechanism_searched": "The reacting Si atom gains F, and the Si atom from which it parts gains H.", "where_the_product's_search_began": "directly", "bonds_to_form": ["Si49–F85", "Si41–H86"], "bonds_to_break": ["F85–H86", "Si49–Si41"]}, "outcome": "No path for this step was found, so the barrier is unknown. The search ended thus: “The search hadn't ended after 515 DFT calculations.” The product is the lowest that a separate search with the potential found, relaxed by DFT.", "values": [{"quantity": "barrier", "definition": "No path was found.", "eV": null}, {"quantity": "adsorption energy", "definition": "The energy of the adsorbed complex less that of the reactants apart. It's negative where the gas binds, before it reacts. Only places near the reacting sites were searched.", "eV": {"r²SCAN+rVV10": -0.23, "HSE06-D3(BJ)": -0.18, "rev-vdW-DF2": -0.21, "RPBE": -0.03}, "agreement": "The slab's 3 methods with dispersion agree on the sign, and span 0.05 eV, or 22% of r²SCAN+rVV10's value.", "zero_point_term_to_add_eV": {"r²SCAN+rVV10": 0.05}}, {"quantity": "reaction energy", "definition": "The energy of the products apart less that of the reactants apart. It's negative where the step releases energy.", "eV": {"r²SCAN+rVV10": -3.52, "HSE06-D3(BJ)": -3.12, "rev-vdW-DF2": -3.08, "RPBE": -4.81}, "agreement": "The slab's 3 methods with dispersion agree on the sign, and span 0.44 eV, or 12% of r²SCAN+rVV10's value. RPBE, without dispersion, has the same sign as r²SCAN+rVV10.", "zero_point_term_to_add_eV": {"r²SCAN+rVV10": 0.03}}], "states": {"about": "All of these are r²SCAN+rVV10's, unless a key names another method. An atom's number is its place in the cell, and a bonded neighbour is any atom within about 1.3 times the sum of the covalent radii, which at a saddle can be a mere contact. Energies count from the surface before the step, with any arriving gas far away. Stiff vibrations are the harmonic ones above 1300 cm⁻¹, of the atoms around the reacting bonds alone. A slab's gap and edges are those of the whole thin slab at its k-points, surface states and underside included, so they aren't the material's own. Those points omit Γ, so they can overstate even the slab's gap, and serve only to compare states. Where a molecule has no bound empty level, its LUMO is a state of its box. The dipole is the whole cell's, and is positive where its positive end is on top. Bader's charges are left out where their basins were doubtful, and on a slab with covalent bonds between like atoms, where their signs can mislead. Hirshfeld's are on another scale, and are usually several times smaller. ", "in_order": [{"state": "the surface before the step", "is": "a minimum", "lengths_Å": {"Si49–Si41": 2.48}, "bonded_neighbours_Å": {"Si41": "Si50 2.38, Si37 2.43, Si34 2.46, Si49 2.48", "Si49": "Cl73 2.06, Cl81 2.06, Cl83 2.07, Si41 2.48"}, "hirshfeld_charges_e": {"Si41": 0.0, "Si49": 0.23}, "gap_eV": {"r²SCAN+rVV10": 1.66, "HSE06-D3(BJ)": 2.12}, "band_edges_from_the_vacuum_eV": {"r²SCAN+rVV10": {"highest_filled": -6.32, "lowest_empty": -4.66}, "HSE06-D3(BJ)": {"highest_filled": -6.62, "lowest_empty": -4.51}}, "dipole_e_Å": -0.7}, {"state": "the arriving gas", "is": "a molecule of HF", "lengths_Å": {"F85–H86": 0.92}, "stiff_vibrations_per_cm": [4055], "bonded_neighbours_Å": {"F85": "H86 0.92", "H86": "F85 0.92"}, "hirshfeld_charges_e": {"F85": -0.22, "H86": 0.22}, "homo_lumo_gap_eV": {"r²SCAN+rVV10": 9.72, "HSE06-D3(BJ)": 10.73}}, {"state": "the adsorbed complex", "is": "a minimum off the path, the lowest that was found with the gas whole, which may lie at another site", "energy_eV": -0.23, "lengths_Å": {"F85–H86": 0.93, "H86–Cl83": 2.29, "F85–Cl83": 3.21}, "stiff_vibrations_per_cm": [3832], "bonded_neighbours_Å": {"Cl83": "Si49 2.10", "F85": "H86 0.93", "H86": "F85 0.93"}, "hirshfeld_charges_e": {"Cl83": -0.08, "F85": -0.23, "H86": 0.12}, "gap_eV": {"r²SCAN+rVV10": 1.66, "HSE06-D3(BJ)": 2.12}, "dipole_e_Å": -0.87}, {"state": "the surface after the step", "is": "a minimum", "lengths_Å": {"Si41–H86": 1.47}, "stiff_vibrations_per_cm": [2298], "bonded_neighbours_Å": {"Si41": "H86 1.47, Si37 2.32, Si50 2.33, Si34 2.35", "H86": "Si41 1.47"}, "hirshfeld_charges_e": {"Si41": 0.03, "H86": -0.09}, "gap_eV": {"r²SCAN+rVV10": 1.68, "HSE06-D3(BJ)": 2.13}, "band_edges_from_the_vacuum_eV": {"r²SCAN+rVV10": {"highest_filled": -6.24, "lowest_empty": -4.57}, "HSE06-D3(BJ)": {"highest_filled": -6.54, "lowest_empty": -4.4}}, "dipole_e_Å": -0.64}, {"state": "the leaving gas", "is": "a molecule of SiCl₃F", "lengths_Å": {"Si49–F85": 1.57}, "bonded_neighbours_Å": {"Si49": "F85 1.57, Cl83 2.01, Cl73 2.01, Cl81 2.01", "F85": "Si49 1.57"}, "hirshfeld_charges_e": {"Si49": 0.42, "F85": -0.18}, "homo_lumo_gap_eV": {"r²SCAN+rVV10": 7.5, "HSE06-D3(BJ)": 8.22}}]}, "structures": {"about": "Positions in Å of the reacting groups and the atoms that hold them, with the vacuum along +z. The minima and saddles are r²SCAN+rVV10's. The slab is periodic in its plane, so two bonded atoms may be printed a cell apart.", "the surface before the step": "Si34 2.79 8.09 12.63; Si37 5.38 5.47 12.46; Si41 4.25 6.81 14.15; Si49 3.64 6.34 16.50; Si50 6.26 7.76 14.99; Cl73 3.24 8.34 16.78; Cl81 5.39 5.76 17.42; Cl83 2.28 5.55 17.84", "the surface after the step": "Si34 2.75 8.15 12.41; Si37 5.47 5.43 12.22; Si41 4.22 6.79 13.63; Si50 5.96 7.64 14.93; H86 3.48 5.86 14.50"}, "notes_on_the_results": {"doubts": ["The layer is crowded, with a Cl of the reacting atom 3.04 Å from another atom's, and the energies include that strain or its relief."]}, "run_times": ["search for the lowest product with the learned potential PET-MAD and D3(BJ), 3 runs (82 to 86 atoms): 99 to 278 s each on 16 vCPUs (AMD EPYC, Intel Xeon).", "r²SCAN+rVV10 relaxation in VASP, with the learned potential PET-MAD choosing the steps (80 atoms): 1,201 s on 16 vCPUs (AMD EPYC).", "r²SCAN+rVV10 single point in VASP, after a rough start in RPBE, 13 runs (80 to 86 atoms): 208 to 525 s each on 32 vCPUs (AMD EPYC, Intel Xeon).", "r²SCAN+rVV10 relaxation of a molecule in VASP, with the learned potential PET-MAD choosing the steps, 4 runs (2 to 5 atoms): 92 to 160 s each on 8 vCPUs (AMD EPYC, Intel Xeon).", "r²SCAN+rVV10 single point of a molecule in VASP, after a rough start in RPBE, 4 runs (2 to 5 atoms): 94 to 140 s each on 8 vCPUs (AMD EPYC, Intel Xeon).", "r²SCAN+rVV10 relaxation in VASP, with the learned potential PET-MAD choosing the steps, 12 runs (81 to 86 atoms): 291 to 984 s each on 32 vCPUs (AMD EPYC, Intel Xeon).", "relaxations with the learned potential PET-MAD and D3(BJ) (84 atoms): 133 s on 8 vCPUs (AMD EPYC).", "search for the step's paths with the learned potential PET-MAD and D3(BJ), 2 runs (86 atoms): 5,422 to 9,732 s each on 16 vCPUs (AMD EPYC, Intel Xeon).", "starts for a second search with the learned potential PET-MAD and D3(BJ), 2 runs (86 atoms): 201 to 258 s each on 8 vCPUs (AMD EPYC).", "searches for saddles and their ends with a learned potential, and not DFT, 2 runs (86 atoms): 100 to 224 s each on one shared H100.", "single points on a second search's paths with the learned potential PET-MAD and D3(BJ), 2 runs (86 atoms): 58 to 103 s each on 4 vCPUs (AMD EPYC).", "r²SCAN+rVV10 search for saddles and their ends in VASP, with the learned potential PET-MAD choosing the steps, 2 runs (86 atoms): 81,989 to 86,595 s each on 32 vCPUs (AMD EPYC, Intel Xeon).", "first guesses at the step's saddles with the learned potential PET-MAD and D3(BJ) (86 atoms): 160 s on 16 vCPUs (Intel Xeon).", "relaxations with a learned potential, and not DFT (81 atoms): 14 s on one shared H100.", "checks of the proposed structures with the learned potential PET-MAD and D3(BJ) (86 atoms): 32 s on 8 vCPUs (Intel Xeon).", "rev-vdW-DF2 single point of a molecule in VASP, after a rough start in RPBE, 2 runs (2 to 5 atoms): 34 to 45 s each on 8 vCPUs (AMD EPYC).", "RPBE single point of a molecule in VASP, after a rough start in RPBE, 2 runs (2 to 5 atoms): 20 to 26 s each on 8 vCPUs (AMD EPYC).", "HSE06-D3(BJ) single point of a molecule in VASP, after a rough start in RPBE, 2 runs (2 to 5 atoms): 30 to 36 s each on 8 vCPUs (AMD EPYC).", "rev-vdW-DF2 single point in VASP, after a rough start in RPBE, 4 runs (81 to 86 atoms): 263 to 441 s each on 16 vCPUs (AMD EPYC, Intel Xeon).", "RPBE single point in VASP, after a rough start in RPBE, 4 runs (81 to 86 atoms): 170 to 243 s each on 16 vCPUs (AMD EPYC, Intel Xeon).", "HSE06-D3(BJ) single point in VASP, after a rough start in RPBE, 4 runs (81 to 86 atoms): 823 to 1,378 s each on 32 vCPUs (AMD EPYC).", "r²SCAN+rVV10 force constants by finite differences in VASP, 4 runs (81 to 86 atoms): 3,395 to 4,406 s each on 32 vCPUs (AMD EPYC, Intel Xeon).", "r²SCAN+rVV10 force constants by finite differences in VASP, 2 runs (2 to 5 atoms): 263 to 910 s each on 8 vCPUs (AMD EPYC)."]}